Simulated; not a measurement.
{"formula": "Tl2Co(SO4)2·6H2O", "space_group": "P2_1/c", "property": "electric field gradients and quadrupole couplings", "method": {"name": "r²SCAN+U (U = 2.3 eV on Co)", "program": "dft", "known_error": "In our tests on 74 crystals, none a known magnet or with a U, 83 quadrupole couplings lay typically 10% from the measured ones, but small ones can be far off, and in four salts with nearly degenerate d orbitals Fe's Mössbauer splittings were mostly 1.6 to 3 times too large."}, "notes": ["The gradients are for atoms at rest. Vzz is the tensor's principal value of largest size. A coupling is the size of eQVzz/h, for the isotope's tabulated quadrupole moment Q (Stone, IAEA, INDC(NDS)-0833, 2021). A site's number counts its element's sites in the structure's order.", "Spin–orbit coupling is left out, which can move the gradients at and beside Tl. In our tests it moved some heavy elements' by next to nothing, and Bi's in Bi₂Se₃ by over half.", "We haven't compared a gradient at Tl with measurement, so the known error doesn't cover it.", "The gradients are those of the magnetic state, whose order, uneven filling of the orbitals or slight distortion can give a site a gradient or an asymmetry that the structure's symmetry forbids. Where it makes a site's atoms differ, the largest is given. An NQR line leaves out the hyperfine field of that order, which would split it.", "Our tests had no ²H. Where water or a CH₃, NH₃ or NH₄ group turns, a measured coupling is an average, and can be far smaller.", "The remaining notes are on the crystal's structure and ground state.", "In our tests on oxides, the gap in r²SCAN with a U missed measured ones by 0.5 eV on average, and was about as often too wide as too narrow.", "r²SCAN+U can choose the wrong magnetic order, or give one to a crystal that really has none."], "caution": "Some of these results are doubtful; see the notes after them.", "values": {"sites": {"Tl": {"Vzz_1e21_V_per_m2": -3.64, "asymmetry": 0.59}, "Co": {"Vzz_1e21_V_per_m2": 10.2, "asymmetry": 0.77, "Vzz_axis": "at 65° to its shortest bond (to O)", "isotope": "59Co", "quadrupole_coupling_size_MHz": 104, "highest_NQR_line_MHz": 20.8}, "H1": {"Vzz_1e21_V_per_m2": 3.34, "asymmetry": 0.1, "isotope": "2H", "quadrupole_coupling_size_MHz": 0.231, "highest_NQR_line_MHz": 0.179}, "H2": {"Vzz_1e21_V_per_m2": 3.19, "asymmetry": 0.11, "isotope": "2H", "quadrupole_coupling_size_MHz": 0.221, "highest_NQR_line_MHz": 0.172}, "H3": {"Vzz_1e21_V_per_m2": 3.49, "asymmetry": 0.11, "isotope": "2H", "quadrupole_coupling_size_MHz": 0.242, "highest_NQR_line_MHz": 0.188}, "H4": {"Vzz_1e21_V_per_m2": 3.3, "asymmetry": 0.12, "isotope": "2H", "quadrupole_coupling_size_MHz": 0.228, "highest_NQR_line_MHz": 0.178}, "H5": {"Vzz_1e21_V_per_m2": 3.23, "asymmetry": 0.13, "isotope": "2H", "quadrupole_coupling_size_MHz": 0.223, "highest_NQR_line_MHz": 0.175}, "H6": {"Vzz_1e21_V_per_m2": 3.42, "asymmetry": 0.12, "isotope": "2H", "quadrupole_coupling_size_MHz": 0.236, "highest_NQR_line_MHz": 0.184}, "S": {"Vzz_1e21_V_per_m2": -0.75, "asymmetry": 0.59, "isotope": "33S", "quadrupole_coupling_size_MHz": 1.26, "highest_NQR_line_MHz": 0.668}, "O1": {"Vzz_1e21_V_per_m2": -12.0, "asymmetry": 0.82, "isotope": "17O", "quadrupole_coupling_size_MHz": 7.43, "highest_NQR_line_MHz": 2.02}, "O2": {"Vzz_1e21_V_per_m2": 13.6, "asymmetry": 0.05, "isotope": "17O", "quadrupole_coupling_size_MHz": 8.42, "highest_NQR_line_MHz": 2.52}, "O3": {"Vzz_1e21_V_per_m2": -12.7, "asymmetry": 0.8, "isotope": "17O", "quadrupole_coupling_size_MHz": 7.85, "highest_NQR_line_MHz": 2.15}, "O4": {"Vzz_1e21_V_per_m2": 13.3, "asymmetry": 0.07, "isotope": "17O", "quadrupole_coupling_size_MHz": 8.24, "highest_NQR_line_MHz": 2.47}, "O5": {"Vzz_1e21_V_per_m2": -12.8, "asymmetry": 0.7, "isotope": "17O", "quadrupole_coupling_size_MHz": 7.95, "highest_NQR_line_MHz": 2.21}, "O6": {"Vzz_1e21_V_per_m2": 13.4, "asymmetry": 0.05, "isotope": "17O", "quadrupole_coupling_size_MHz": 8.29, "highest_NQR_line_MHz": 2.49}, "O7": {"Vzz_1e21_V_per_m2": 13.2, "asymmetry": 0.06, "isotope": "17O", "quadrupole_coupling_size_MHz": 8.2, "highest_NQR_line_MHz": 2.46}}}, "structure": {"cell": {"a": 6.241, "b": 12.303, "c": 9.154, "beta": 106.01}, "sites": [["Tl", "4e", 0.3498, 0.1506, 0.6339], ["Co", "2a", 0, 0, 0], ["H", "4e", -0.0014, 0.1892, 0.8526], ["H", "4e", 0.0686, 0.5986, 0.7721], ["H", "4e", 0.0946, 0.1214, 0.2528], ["H", "4e", 0.323, 0.0908, 0.2179], ["H", "4e", 0.3254, 0.644, 0.5262], ["H", "4e", 0.3392, 0.5592, 0.4023], ["S", "4e", 0.2666, 0.6343, 0.0923], ["O", "4e", 0.0317, 0.1142, 0.8294], ["O", "4e", 0.0529, 0.6729, 0.1165], ["O", "4e", 0.1655, 0.1088, 0.1714], ["O", "4e", 0.2245, 0.5678, 0.9529], ["O", "4e", 0.3004, 0.5669, 0.4985], ["O", "4e", 0.3881, 0.5662, 0.2238], ["O", "4e", 0.4088, 0.729, 0.0819]], "relaxed_in": "r²SCAN+U (U = 2.3 eV on Co)", "starting_structure": "a calculated one from the Materials Project"}, "ground_state": {"method": "r²SCAN+U", "program": "dft", "energy_above_hull_meV_per_atom": 0, "magnetic_order": "ferromagnetic", "kind_of_order_is_decided_in_this_method": false}, "notes_on_the_results": {"notes": ["By Löwdin's projections, Co's d orbitals hold 7.21 electrons, and dxy + dx²−y² − (dxz + dyz)/2 − dz² is +0.39, with z along the axis of Vzz. These counts move charge from anions to cations, so they compare only between sites with like neighbours, and to about 0.03 electron. A positive imbalance makes Vzz more positive, but uneven p orbitals, which aren't counted, often outweigh it.", "Where the asymmetry is near 1, Vzz's sign and axis say little.", "The remaining notes are on the crystal's structure and ground state.", "The magnetic order is undecided, since the lowest states are too close to rank with confidence.", "The electrons with a U may settle in several states, and this is the lowest that a search found in this cell."]}, "run_times": {"this_property": ["r²SCAN+U single point with electric field gradients (62 atoms, 63 k-points, spin-polarised): 91 s on 16 vCPUs (AMD EPYC).", "r²SCAN+U single point (62 atoms, 63 k-points, spin-polarised): 1.9 min on 16 vCPUs (AMD EPYC).", "Together these used 54 vCPU-minutes."]}}